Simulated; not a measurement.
{"formula": "TlCu2Br8", "space_group": "P-1", "property": "electric field gradients and quadrupole couplings", "method": {"name": "r²SCAN+rVV10", "program": "dft", "known_error": "In our tests on 74 crystals, none a known magnet or with a U, 83 quadrupole couplings lay typically 10% from the measured ones, but small ones can be far off, and in four salts with nearly degenerate d orbitals Fe's Mössbauer splittings were mostly 1.6 to 3 times too large."}, "notes": ["The gradients are for atoms at rest. Vzz is the tensor's principal value of largest size. A coupling is the size of eQVzz/h, for the isotope's tabulated quadrupole moment Q (Stone, IAEA, INDC(NDS)-0833, 2021). A site's number counts its element's sites in the structure's order.", "Spin–orbit coupling is left out, which can move the gradients at and beside Tl. In our tests it moved some heavy elements' by next to nothing, and Bi's in Bi₂Se₃ by over half.", "We haven't compared a gradient at Tl with measurement, so the known error doesn't cover it.", "The gradients are those of the magnetic state, whose order, uneven filling of the orbitals or slight distortion can give a site a gradient or an asymmetry that the structure's symmetry forbids. Where it makes a site's atoms differ, the largest is given. An NQR line leaves out the hyperfine field of that order, which would split it.", "The remaining notes are on the crystal's structure and ground state.", "r²SCAN binds monovalent Cu in halides too weakly against divalent Cu and the metal, by 0.3 to 0.5 eV for each Cu atom in our tests against measurement. So it makes the real CuCl, CuBr and CuI unstable, and halides with less Cu too stable.", "Without a U, the gap in r²SCAN+rVV10 of a compound with moments on an open d shell can be several times too narrow.", "r²SCAN+rVV10 can choose the wrong magnetic order, or give one to a crystal that really has none."], "caution": "The crystal's structure or ground state is in some doubt; see the notes after the results.", "values": {"sites": {"Tl": {"Vzz_1e21_V_per_m2": 4.54, "asymmetry": 0.56}, "Cu1": {"Vzz_1e21_V_per_m2": -8.79, "asymmetry": 0.44, "Vzz_axis": "at 85° to its shortest bond (to Br)", "isotope": "63Cu", "quadrupole_coupling_size_MHz": 46.7, "highest_NQR_line_MHz": 24.1}, "Cu2": {"Vzz_1e21_V_per_m2": -9.66, "asymmetry": 0.07, "Vzz_axis": "at 87° to its shortest bond (to Br)", "isotope": "63Cu", "quadrupole_coupling_size_MHz": 51.4, "highest_NQR_line_MHz": 25.7}, "Br1": {"Vzz_1e21_V_per_m2": -20.4, "asymmetry": 0.73, "isotope": "79Br", "quadrupole_coupling_size_MHz": 153, "highest_NQR_line_MHz": 82.8}, "Br2": {"Vzz_1e21_V_per_m2": -36.0, "asymmetry": 0.72, "isotope": "79Br", "quadrupole_coupling_size_MHz": 269, "highest_NQR_line_MHz": 146}, "Br3": {"Vzz_1e21_V_per_m2": -37.1, "asymmetry": 0.35, "isotope": "79Br", "quadrupole_coupling_size_MHz": 277, "highest_NQR_line_MHz": 141}, "Br4": {"Vzz_1e21_V_per_m2": -19.3, "asymmetry": 0.71, "isotope": "79Br", "quadrupole_coupling_size_MHz": 144, "highest_NQR_line_MHz": 77.7}, "Br5": {"Vzz_1e21_V_per_m2": -33.9, "asymmetry": 0.66, "isotope": "79Br", "quadrupole_coupling_size_MHz": 253, "highest_NQR_line_MHz": 136}, "Br6": {"Vzz_1e21_V_per_m2": 76.7, "asymmetry": 0.16, "isotope": "79Br", "quadrupole_coupling_size_MHz": 572, "highest_NQR_line_MHz": 287}, "Br7": {"Vzz_1e21_V_per_m2": -34.6, "asymmetry": 0.37, "isotope": "79Br", "quadrupole_coupling_size_MHz": 258, "highest_NQR_line_MHz": 132}, "Br8": {"Vzz_1e21_V_per_m2": 65.2, "asymmetry": 0.33, "isotope": "79Br", "quadrupole_coupling_size_MHz": 487, "highest_NQR_line_MHz": 248}}}, "structure": {"cell": {"a": 6.842, "b": 7.557, "c": 12.923, "alpha": 105.77, "beta": 99.89, "gamma": 93.44}, "sites": [["Tl", "2i", 0.0843, 0.4596, 0.2528], ["Cu", "2i", 0.0528, 0.7528, 0.5331], ["Cu", "2i", 0.2521, 0.6186, 0.0218], ["Br", "2i", 0.0926, 0.3369, 0.8805], ["Br", "2i", 0.1546, 0.8204, 0.9132], ["Br", "2i", 0.1925, 0.193, 0.3533], ["Br", "2i", 0.1991, 0.4616, 0.6133], ["Br", "2i", 0.2848, 0.7613, 0.4176], ["Br", "2i", 0.2975, 0.979, 0.6716], ["Br", "2i", 0.3934, 0.4328, 0.137], ["Br", "2i", 0.4369, 0.9017, 0.14]], "relaxed_in": "r²SCAN+rVV10", "starting_structure": "a calculated one from the Alexandria database"}, "ground_state": {"method": "r²SCAN+rVV10", "program": "dft", "energy_above_hull_meV_per_atom": 64, "magnetic_order": "antiferromagnetic", "kind_of_order_is_decided_in_this_method": false}, "notes_on_the_results": {"notes": ["By Löwdin's projections, Cu1's d orbitals hold 9.56 electrons, and dxy + dx²−y² − (dxz + dyz)/2 − dz² is −0.37, with z along the axis of Vzz; Cu2's d orbitals hold 9.54 electrons, and dxy + dx²−y² − (dxz + dyz)/2 − dz² is −0.40, with z along the axis of Vzz. These counts move charge from anions to cations, so they compare only between sites with like neighbours, and to about 0.03 electron. A positive imbalance makes Vzz more positive, but uneven p orbitals, which aren't counted, often outweigh it.", "The remaining notes are on the crystal's structure and ground state.", "The crystal's relaxation began in space group C2/m with 11 atoms in the primitive cell, and didn't keep that symmetry.", "The magnetic order is undecided, since the lowest states are too close to rank with confidence.", "The gap depends on the order: in r²SCAN+rVV10 and on the same k-points, another state, with a net moment of 1.0 μB per formula unit, has a gap that is 0.08 eV narrower.", "Against the structure on which the magnetic orders were first compared, the lowest one's relaxation strains the crystal by up to 6.0% and shifts atoms by up to 1.07 Å.", "The ground state's band edges weren't searched for again with spin–orbit coupling, so its gap with that may be too wide."]}, "run_times": {"this_property": ["r²SCAN+rVV10 single point with electric field gradients (44 atoms, 72 k-points, spin-polarised): 8.7 min on 16 vCPUs (AMD EPYC).", "r²SCAN+rVV10 single point (44 atoms, 72 k-points, spin-polarised): 34 min on 16 vCPUs (Intel Xeon).", "Together these used 11 vCPU-hours."]}}